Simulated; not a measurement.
{"formula": "YInTeO6", "space_group": "P-31c", "property": "Bader charges", "method": {"name": "r²SCAN, with Bader's analysis of the density", "program": "our DFT code", "known_error": "In our tests on over 100 crystals, our DFT code's and VASP's mean charges of an element differed by 0.01 e in the median, and by about 0.3 e at most, in perchlorates, where our DFT code's match a calculation with all the electrons."}, "notes": ["A Bader charge is not an oxidation state: in a salt it's usually smaller, and in an alloy it also counts how the atoms share the space.", "Our own script averages the atoms' charges, and gives any maximum of the density on a bond between two like atoms of a non-metal or metalloid to those atoms.", "The values leave out spin–orbit coupling.", "The remaining notes are on the crystal's structure and ground state.", "The gap in r²SCAN is typically 20 to 30% too narrow, by our tests."], "structure": {"cell": {"a": 5.349, "c": 9.566}, "sites": [["Y", "2b", 0, 0, 0], ["In", "2c", "1/3", "2/3", 0.25], ["Te", "2d", "2/3", "1/3", 0.25], ["O", "12i", 0.0329, 0.3704, 0.6363]], "relaxed_in": "r²SCAN", "starting_structure": "a calculated one from the Alexandria database"}, "values": {"mean_charges_e": {"Y": 2.35, "In": 1.99, "Te": 3.44, "O": -1.3}, "mean_basin_volumes_Å3": {"Y": 13.0, "In": 11.6, "Te": 8.4, "O": 14.2}}, "ground_state": {"method": "r²SCAN", "program": "our DFT code", "energy_above_hull_meV_per_atom": 34, "magnetic_order": "none"}, "run_times": {"this_property": ["Our DFT code, r²SCAN single point with Bader charges (18 atoms, 196 k-points): 20 s on 4 vCPUs (AMD EPYC)."]}}